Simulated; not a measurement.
{"formula": "ScRuPtIn", "space_group": "F-43m", "property": "Mössbauer parameters", "of": {"nucleus": "99Ru"}, "method": {"name": "r²SCAN", "program": "dft", "known_error": "In our tests its isomer shifts missed 11 measured ones by 0.06 mm/s on average, of a range of 1.9."}, "notes": ["The parameters are for atoms at rest. Velocities are for the γ ray of 89.4 keV.", "The isomer shift is against Ru metal, from the density at the nucleus by a straight line that is fitted to the measured shifts of 11 sites. Four of those are complex ions, which we calculated in salts of our own choice.", "The values leave out spin–orbit coupling."], "values": {"sites": {"Ru": {"isomer_shift_mm_per_s": -0.66, "quadrupole_coupling_mm_per_s": 0}}}, "structure": {"cell": {"a": 6.441}, "sites": [["Sc", "4a", 0, 0, 0], ["Ru", "4c", 0.25, 0.25, 0.25], ["Pt", "4d", 0.75, 0.75, 0.75], ["In", "4b", 0.5, 0.5, 0.5]], "relaxed_in": "r²SCAN", "starting_structure": "a calculated one from the Alexandria database"}, "ground_state": {"method": "r²SCAN", "program": "dft", "energy_above_hull_meV_per_atom": 17, "magnetic_order": "none"}, "notes_on_the_results": {"notes": ["By Löwdin's projections, Ru's d orbitals hold 7.64 electrons. These counts move charge from anions to cations, so they compare only between sites with like neighbours, and to about 0.03 electron."]}, "run_times": {"this_property": ["r²SCAN single point with electric field gradients, 2 runs (4 atoms): 17 s (18×18×18 k-mesh) and 34 s (25×25×25 k-mesh) on 4 vCPUs (AMD EPYC).", "r²SCAN single point (4 atoms, 15×15×15 k-mesh): 16 s on 4 vCPUs (AMD EPYC).", "Together these used 4.5 vCPU-minutes."]}}